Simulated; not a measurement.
{"material": "KNbO₃/PbSnO₃ on KNbO₃(001)", "family": "junctions of perovskite oxides", "design": {"substrate": "KNbO3", "face": "001", "first": "KNbO3", "second": "PbSnO3"}, "junction": "KNbO₃/PbSnO₃ on KNbO₃(001)", "structure": "perovskite", "substrate": "KNbO₃", "face": "(001)", "method": {"program": "dft", "version": "0.2.0 for most permittivities and relaxations of superlattices", "settings": "PAW at 520 eV. Each layer is relaxed in r²SCAN as a strained bulk crystal. Its band edges are those of a dielectric-dependent hybrid, which is PBE0 with its share of exact exchange set once to the inverse of the layer's electronic permittivity in r²SCAN. r²SCAN adds the shifts from a finer k-mesh and from spin–orbit coupling. The potentials at the atoms of an r²SCAN superlattice line up the two layers, whose middles are held while the interfaces relax, and the barriers are the mean of its two interfaces'."}, "check_against_measurements": {"summary": "The barrier for holes was compared with five measured junctions (Schafranek et al., 2011; Treske et al., 2015; Baniecki et al., 2017; Kim et al., 2019; Hoffmann et al., 2026), which are too few for a verdict. Two of the five are photoemission values that their authors think 0.3 and 0.4 eV too small, and two more junctions were left out since laboratories disagree. Its mean error was 0.58 eV in a value, more than the measured values' mean size of 0.34 eV, and 0.43 eV in a change between two junctions, which beats predicting no change (0.73 eV) only through one of the five. Two barriers calculated as 1.1 eV were measured as 0.16 and 0.30 eV, and one calculated as −0.54 eV as 0.15 eV. HSE06, which hadn't been chosen beforehand, did better on the same five, with 0.37 eV in a value and 0.16 eV in a change. The barrier for electrons did worse than predicting no change, with a mean error of 1.2 eV on six junctions, whose values were derived from valence offsets and gaps, or from tunnelling fits that their authors call underestimates (Kim et al., 2017 and 2019; Cho et al., 2021). Alloys and the gaps are unchecked.", "properties": {"barrier for holes": {"bar": "missed, with too few cases, an error in a change of 0.43 eV, against a bar of 0.35 and 0.73 for predicting no change, and an error in a value of 0.58 eV, against a bar of 0.17", "least_change_taken_as_resolved": "0.75 eV"}}, "failed": {"barrier for electrons": "an error in a change of 0.83 eV, against a bar of 0.13 and 0.27 for predicting no change"}}, "warnings": "An alloy is one small ordered cell, the interfaces are undoped, and the atoms don't vibrate. Whether a layer could be grown, or would relax its strain, separate or take another structure, is untested. Each bulk layer keeps a centre of inversion, so a ferroelectric is calculated unpolarised. The superlattice's free planes can polarise. In five junctions with a titanate, barring their moves in the plane changed the r²SCAN line-up by up to 0.05 eV. Relaxed in the DFT code's r²SCAN, eleven alloys' lattice constants lay from 0.1% below to 0.8% above the interpolated ones, so an alloy's strains can be out by that much. Two B cations in equal amounts are in rock-salt order, whose gap may be far from a random alloy's. The layers share an AO plane at one interface and a BO₂ plane at the other, and the barriers are the mean of the two. Those planes leave no charge even where the cations' valences differ, so any electron gas is left out.", "definitions": "The barrier for electrons is the second layer's conduction edge less the first's, and that for holes is the first's valence edge less the second's. Of the four methods, the last is the result, and the only one that the check against measurements speaks of. The substrate only sets the lattice in the plane. Strain is positive under tension, against a lattice that in an alloy is interpolated linearly between calculated ones.", "barriers_from_the_first_layer_into_the_second_eV": {"r²SCAN": {"electrons": 0.729, "holes": -0.319}, "HSE06": {"electrons": 0.694, "holes": -0.482}, "dielectric-dependent hybrid": {"electrons": 0.656, "holes": -0.397}, "that hybrid with spin–orbit coupling": {"electrons": 0.67, "holes": -0.38}}, "calculated_alignment": "staggered (type II)", "layers": [{"material": "KNbO₃", "is_an_ordered_model_of_an_alloy": false, "strains_along_the_cell_vectors_in_the_plane_percent": [0.0, 0.0], "principal_strains_in_the_plane_percent": [0.0, 0.0], "strain_along_the_growth_percent": 0.0, "mean_bonds_A": {"Nb–O": 1.998}, "mean_B_O_B_angles_degrees": {"in the plane": 180.0, "across the plane": 180.0}, "electronic_permittivity_r2scan": 5.73, "share_of_exact_exchange": 0.174, "orbitals_of_the_edges_r2scan": {"valence": {"O 2p": 1.0}, "conduction": {"Nb 4d": 1.0}}, "gap_eV": {"r²SCAN": 1.947, "HSE06": 2.828, "dielectric-dependent hybrid": 2.934, "that hybrid with spin–orbit coupling": 2.889}, "structure_before_relaxing_A": {"symbols": ["O", "O", "O", "O", "O", "O", "O", "O", "O", "O", "O", "O", "Nb", "Nb", "Nb", "Nb", "K", "K", "K", "K"], "cell": [[5.652, 0.0, 0.0], [0.0, 5.652, 0.0], [0.0, 0.0, 7.992]], "positions": [[1.2717, 1.5543, -0.199828], [4.0977, 1.2717, 0.199828], [1.5543, 4.3803, -0.199828], [4.3803, 4.0977, 0.199828], [0.28256, 0.0, 1.998], [2.54344, 2.826, 1.998], [1.2717, 1.5543, 4.195828], [4.0977, 1.2717, 3.796172], [1.5543, 4.3803, 4.195828], [4.3803, 4.0977, 3.796172], [-0.28256, 0.0, 5.994], [3.10856, 2.826, 5.994], [0.0, 0.0, 0.0], [2.826, 2.826, 0.0], [0.0, 0.0, 3.996], [2.826, 2.826, 3.996], [2.826, 0.0, 1.998], [0.0, 2.826, 1.998], [2.826, 0.0, 5.994], [0.0, 2.826, 5.994]]}, "structure_after_relaxing_A": {"symbols": ["O", "O", "O", "O", "O", "O", "O", "O", "O", "O", "O", "O", "Nb", "Nb", "Nb", "Nb", "K", "K", "K", "K"], "cell": [[5.652, 0.0, 0.0], [0.0, 5.652, 0.0], [0.0, 0.0, 7.992261]], "positions": [[1.413109, 1.412932, 7.992041], [4.239109, 1.413068, 0.00022], [1.412891, 4.238932, 7.992041], [4.238891, 4.239068, 0.00022], [-0.000508, -0.000347, 1.998065], [2.826508, 2.825653, 1.998065], [1.413109, 1.412932, 3.99635], [4.239109, 1.413068, 3.99591], [1.412891, 4.238932, 3.99635], [4.238891, 4.239068, 3.99591], [5.652508, 0.000347, 5.994196], [2.825492, 2.826347, 5.994196], [0.0, -0.0, 0.0], [2.826, 2.826, 0.0], [0.0, -0.0, 3.99613], [2.826, 2.826, 3.99613], [2.825328, -0.000307, 1.998065], [0.000672, 2.825693, 1.998065], [2.826672, 0.000307, 5.994196], [-0.000672, 2.826307, 5.994196]]}}, {"material": "PbSnO₃", "is_an_ordered_model_of_an_alloy": false, "strains_along_the_cell_vectors_in_the_plane_percent": [-1.86, -1.86], "principal_strains_in_the_plane_percent": [-1.86, -1.86], "strain_along_the_growth_percent": 2.3, "mean_bonds_A": {"Sn–O": 2.057}, "mean_B_O_B_angles_degrees": {"in the plane": 157.2, "across the plane": 167.8}, "electronic_permittivity_r2scan": 5.57, "share_of_exact_exchange": 0.18, "orbitals_of_the_edges_r2scan": {"valence": {"O 2p": 0.757, "Pb 6s": 0.225, "Pb 6p": 0.008}, "conduction": {"O 2s": 0.135, "O 2p": 0.244, "Sn 5s": 0.578, "Pb 6s": 0.041}}, "gap_eV": {"r²SCAN": 2.357, "HSE06": 3.04, "dielectric-dependent hybrid": 3.193, "that hybrid with spin–orbit coupling": 3.18}, "structure_before_relaxing_A": {"symbols": ["O", "O", "O", "O", "O", "O", "O", "O", "O", "O", "O", "O", "Sn", "Sn", "Sn", "Sn", "Pb", "Pb", "Pb", "Pb"], "cell": [[5.652, 0.0, 0.0], [0.0, 5.652, 0.0], [0.0, 0.0, 8.236159]], "positions": [[1.2717, 1.5543, -0.205916], [4.0977, 1.2717, 0.205916], [1.5543, 4.3803, -0.205916], [4.3803, 4.0977, 0.205916], [0.282584, 0.0, 2.05904], [2.543416, 2.826, 2.05904], [1.5543, 1.2717, 4.323995], [4.3803, 1.5543, 3.912164], [1.2717, 4.0977, 4.323995], [4.0977, 4.3803, 3.912164], [-0.282584, 0.0, 6.177119], [3.108584, 2.826, 6.177119], [0.0, 0.0, 0.0], [2.826, 2.826, 0.0], [0.0, 0.0, 4.118079], [2.826, 2.826, 4.118079], [2.826, 0.0, 2.05904], [0.0, 2.826, 2.05904], [2.826, 0.0, 6.177119], [0.0, 2.826, 6.177119]]}, "structure_after_relaxing_A": {"symbols": ["O", "O", "O", "O", "O", "O", "O", "O", "O", "O", "O", "O", "Sn", "Sn", "Sn", "Sn", "Pb", "Pb", "Pb", "Pb"], "cell": [[5.652, 0.0, 0.0], [0.0, 5.652, 0.0], [0.0, -0.065403, 8.330908]], "positions": [[1.137092, 1.621945, 8.226985], [3.963092, 1.138652, 0.103923], [1.688908, 4.447945, 8.226985], [4.514908, 3.964652, 0.103923], [0.222426, -0.016351, 2.082727], [2.603574, 2.809649, 2.082727], [1.688908, 1.105951, 4.269378], [4.514908, 1.654646, 4.061531], [1.137092, 3.931951, 4.269378], [3.963092, 4.480646, 4.061531], [5.429574, -0.049052, 6.248181], [3.048426, 2.776948, 6.248181], [0.0, 0.0, 0.0], [2.826, 2.826, 0.0], [0.0, -0.032702, 4.165454], [2.826, 2.793298, 4.165454], [2.763405, -0.016351, 2.082727], [0.062595, 2.809649, 2.082727], [2.888595, -0.049052, 6.248181], [-0.062595, 2.776948, 6.248181]]}}], "superlattice": {"thicknesses_A": {"KNbO₃": 22.0, "PbSnO₃": 27.1}, "atoms_held": [1, 3, 6, 8, 11, 14, 17, 20, 23, 26, 29, 31, 34, 36, 39, 42, 45, 48, 51, 53, 56, 59, 63, 66, 70, 73, 76, 79, 82, 85, 89, 92, 95, 98, 102, 105, 108, 111, 115, 118], "structure_before_relaxing_A": {"symbols": ["O", "O", "O", "O", "O", "O", "O", "O", "O", "O", "O", "O", "O", "O", "O", "O", "O", "O", "O", "O", "O", "O", "O", "O", "O", "O", "O", "O", "O", "O", "O", "O", "O", "Nb", "Nb", "Nb", "Nb", "Nb", "Nb", "Nb", "Nb", "Nb", "Nb", "Nb", "K", "K", "K", "K", "K", "K", "K", "K", "K", "K", "K", "O", "O", "O", "O", "O", "O", "O", "O", "O", "O", "O", "O", "O", "O", "O", "O", "O", "O", "O", "O", "O", "O", "O", "O", "O", "O", "O", "O", "O", "O", "O", "O", "O", "O", "O", "O", "O", "O", "O", "Sn", "Sn", "Sn", "Sn", "Sn", "Sn", "Sn", "Sn", "Sn", "Sn", "Sn", "Sn", "Sn", "Pb", "Pb", "Pb", "Pb", "Pb", "Pb", "Pb", "Pb", "Pb", "Pb", "Pb", "Pb", "Pb"], "cell": [[5.652, 0.0, 0.0], [0.0, 5.652, 0.0], [0.0, -0.21256, 49.054169]], "positions": [[1.413109, 1.200372, 49.053949], [1.413109, 1.412932, 7.992041], [1.413109, 1.412932, 15.984302], [4.239109, 1.413068, 7.992481], [4.239109, 1.413068, 15.984742], [1.412891, 4.026372, 49.053949], [1.412891, 4.238932, 7.992041], [1.412891, 4.238932, 15.984302], [4.238891, 4.239068, 7.992481], [4.238891, 4.239068, 15.984742], [5.651492, -0.000347, 1.998065], [5.651492, -0.000347, 9.990326], [5.651492, -0.000347, 17.982587], [2.826508, 2.825653, 1.998065], [2.826508, 2.825653, 9.990326], [2.826508, 2.825653, 17.982587], [1.413109, 1.412932, 3.99635], [1.413109, 1.412932, 11.988611], [1.413109, 1.412932, 19.980872], [4.239109, 1.413068, 3.99591], [4.239109, 1.413068, 11.988171], [4.239109, 1.413068, 19.980432], [1.412891, 4.238932, 3.99635], [1.412891, 4.238932, 11.988611], [1.412891, 4.238932, 19.980872], [4.238891, 4.239068, 3.99591], [4.238891, 4.239068, 11.988171], [4.238891, 4.239068, 19.980432], [0.000508, 0.000347, 5.994196], [0.000508, 0.000347, 13.986457], [2.825492, 2.826347, 5.994196], [2.825492, 2.826347, 13.986457], [2.825492, 2.826347, 21.978718], [-0.0, -0.0, 0.0], [-0.0, -0.0, 7.992261], [-0.0, -0.0, 15.984522], [2.826, 2.826, 7.992261], [2.826, 2.826, 15.984522], [-0.0, -0.0, 3.99613], [-0.0, -0.0, 11.988391], [-0.0, -0.0, 19.980652], [2.826, 2.826, 3.99613], [2.826, 2.826, 11.988391], [2.826, 2.826, 19.980652], [2.825328, -0.000307, 1.998065], [2.825328, -0.000307, 9.990326], [2.825328, -0.000307, 17.982587], [0.000672, 2.825693, 1.998065], [0.000672, 2.825693, 9.990326], [0.000672, 2.825693, 17.982587], [2.826672, 0.000307, 5.994196], [2.826672, 0.000307, 13.986457], [5.651328, 2.826307, 5.994196], [5.651328, 2.826307, 13.986457], [5.651328, 2.826307, 21.978718], [1.137092, 1.670997, 23.957522], [1.137092, 1.605594, 32.28843], [1.137092, 1.540191, 40.619338], [3.963092, 1.122301, 24.165368], [3.963092, 1.056898, 32.496276], [3.963092, 0.991495, 40.827184], [3.963092, 1.138652, 0.103923], [1.688908, 4.496997, 23.957522], [1.688908, 4.431594, 32.28843], [1.688908, 4.366191, 40.619338], [4.514908, 3.948301, 24.165368], [4.514908, 3.882898, 32.496276], [4.514908, 3.817495, 40.827184], [4.514908, 3.964652, 0.103923], [0.222426, -0.032702, 26.144172], [0.222426, -0.098105, 34.47508], [0.222426, -0.163508, 42.805988], [2.603574, 2.793298, 26.144172], [2.603574, 2.727895, 34.47508], [2.603574, 2.662492, 42.805988], [1.688908, 1.0896, 28.330823], [1.688908, 1.024197, 36.661731], [1.688908, 0.958794, 44.992639], [4.514908, 1.638295, 28.122976], [4.514908, 1.572892, 36.453884], [4.514908, 1.507489, 44.784792], [1.137092, 3.9156, 28.330823], [1.137092, 3.850197, 36.661731], [1.137092, 3.784794, 44.992639], [3.963092, 4.464295, 28.122976], [3.963092, 4.398892, 36.453884], [3.963092, 4.333489, 44.784792], [5.429574, 0.0, 21.978718], [5.429574, -0.065403, 30.309626], [5.429574, -0.130806, 38.640534], [5.429574, -0.196209, 46.971442], [3.048426, 2.760597, 30.309626], [3.048426, 2.695194, 38.640534], [3.048426, 2.629791, 46.971442], [-0.0, -0.016351, 24.061445], [-0.0, -0.081754, 32.392353], [-0.0, -0.147157, 40.723261], [2.826, 2.809649, 24.061445], [2.826, 2.744246, 32.392353], [2.826, 2.678843, 40.723261], [2.826, 2.826, -0.0], [-0.0, -0.049053, 28.226899], [-0.0, -0.114456, 36.557807], [-0.0, -0.179859, 44.888715], [2.826, 2.776947, 28.226899], [2.826, 2.711544, 36.557807], [2.826, 2.646141, 44.888715], [2.763405, -0.032702, 26.144172], [2.763405, -0.098105, 34.47508], [2.763405, -0.163508, 42.805988], [0.062595, 2.793298, 26.144172], [0.062595, 2.727895, 34.47508], [0.062595, 2.662492, 42.805988], [2.888595, 0.0, 21.978718], [2.888595, -0.065403, 30.309626], [2.888595, -0.130806, 38.640534], [2.888595, -0.196209, 46.971442], [5.589405, 2.760597, 30.309626], [5.589405, 2.695194, 38.640534], [5.589405, 2.629791, 46.971442]]}, "structure_after_relaxing_A": {"symbols": ["O", "O", "O", "O", "O", "O", "O", "O", "O", "O", "O", "O", "O", "O", "O", "O", "O", "O", "O", "O", "O", "O", "O", "O", "O", "O", "O", "O", "O", "O", "O", "O", "O", "Nb", "Nb", "Nb", "Nb", "Nb", "Nb", "Nb", "Nb", "Nb", "Nb", "Nb", "K", "K", "K", "K", "K", "K", "K", "K", "K", "K", "K", "O", "O", "O", "O", "O", "O", "O", "O", "O", "O", "O", "O", "O", "O", "O", "O", "O", "O", "O", "O", "O", "O", "O", "O", "O", "O", "O", "O", "O", "O", "O", "O", "O", "O", "O", "O", "O", "O", "O", "Sn", "Sn", "Sn", "Sn", "Sn", "Sn", "Sn", "Sn", "Sn", "Sn", "Sn", "Sn", "Sn", "Pb", "Pb", "Pb", "Pb", "Pb", "Pb", "Pb", "Pb", "Pb", "Pb", "Pb", "Pb", "Pb"], "cell": [[5.652, 0.0, 0.0], [0.0, 5.652, 0.0], [0.0, -0.21256, 49.054169]], "positions": [[1.354625, 1.203058, 48.946992], [1.413109, 1.412932, 7.992041], [1.378361, 1.408001, 15.984648], [4.239109, 1.413068, 7.992481], [4.204953, 1.411674, 15.989713], [1.399191, 4.086355, 48.88669], [1.412891, 4.238932, 7.992041], [1.378244, 4.238276, 15.978817], [4.238891, 4.239068, 7.992481], [4.206132, 4.234449, 15.985398], [5.675485, -0.028581, 1.969755], [5.651492, -0.000347, 9.990326], [5.641157, -0.015089, 17.984982], [2.787019, 2.839527, 2.038295], [2.826508, 2.825653, 9.990326], [2.794249, 2.828145, 17.978992], [1.402913, 1.37358, 3.999975], [1.413109, 1.412932, 11.988611], [1.393262, 1.396419, 19.97973], [4.241572, 1.375663, 3.980739], [4.239109, 1.413068, 11.988171], [4.213743, 1.407026, 19.933864], [1.399356, 4.211912, 4.019845], [1.412891, 4.238932, 11.988611], [1.38169, 4.227176, 20.000915], [4.236224, 4.213763, 3.997615], [4.238891, 4.239068, 11.988171], [4.198399, 4.241609, 19.969912], [-0.008314, -0.004429, 5.993817], [0.000508, 0.000347, 13.986457], [2.826758, 2.811274, 6.001599], [2.825492, 2.826347, 13.986457], [2.863259, 2.752183, 21.955001], [-0.015744, 0.009596, 0.026325], [0.0, 0.0, 7.992261], [0.123768, -0.004664, 15.98192], [2.826, 2.826, 7.992261], [2.948763, 2.822695, 15.986631], [-0.003517, 0.11675, 4.021441], [0.0, 0.0, 11.988391], [0.128091, -0.001926, 19.976999], [2.817106, 2.953367, 3.973878], [2.826, 2.826, 11.988391], [2.952066, 2.822968, 19.981343], [2.817837, 0.039023, 1.985378], [2.825328, -0.000307, 9.990326], [2.884278, -0.003744, 17.973783], [-0.012666, 2.854519, 1.986088], [0.000672, 2.825693, 9.990326], [0.05734, 2.821739, 17.977289], [2.823989, 0.028064, 6.004687], [2.826672, 0.000307, 13.986457], [5.647961, 2.853628, 6.005327], [5.651328, 2.826307, 13.986457], [5.710115, 2.836026, 22.004478], [1.191424, 1.641717, 24.112961], [1.137092, 1.605594, 32.28843], [1.143846, 1.532138, 40.664396], [3.986374, 1.130419, 24.08798], [3.963092, 1.056898, 32.496276], [3.970563, 0.992698, 40.84082], [4.22937, 1.366783, 0.000192], [1.717238, 4.513405, 23.925482], [1.688908, 4.431594, 32.28843], [1.686112, 4.358795, 40.592556], [4.48124, 4.005367, 24.120187], [4.514908, 3.882898, 32.496276], [4.521052, 3.809394, 40.801913], [4.287552, 4.240494, -0.085851], [0.20104, -0.190913, 26.146945], [0.222426, -0.098105, 34.47508], [0.199499, -0.306351, 42.812977], [2.648218, 2.967601, 26.145602], [2.603574, 2.727895, 34.47508], [2.624646, 2.786705, 42.806672], [1.694851, 1.093055, 28.264499], [1.688908, 1.024197, 36.661731], [1.71478, 0.917412, 44.922582], [4.52143, 1.646372, 28.087749], [4.514908, 1.572892, 36.453884], [4.522748, 1.515552, 44.769667], [1.143147, 3.920573, 28.366359], [1.137092, 3.850197, 36.661731], [1.109217, 3.751789, 45.033117], [3.952659, 4.485081, 28.189176], [3.963092, 4.398892, 36.453884], [3.936334, 4.343685, 44.867433], [5.534081, 0.014381, 21.952575], [5.44444, 0.038448, 30.308018], [5.429574, -0.130806, 38.640534], [5.516776, -0.086464, 46.963298], [3.035783, 2.664845, 30.309138], [3.048426, 2.695194, 38.640534], [2.988284, 2.478049, 46.948617], [0.032142, -0.009446, 24.059662], [0.0, -0.081754, 32.392353], [0.001179, -0.149179, 40.724068], [2.84214, 2.817657, 24.059295], [2.826, 2.744246, 32.392353], [2.829276, 2.673896, 40.721161], [2.809653, 2.840426, -0.016479], [0.002115, -0.045276, 28.225706], [0.0, -0.114456, 36.557807], [-0.006688, -0.188032, 44.897986], [2.833156, 2.782939, 28.225751], [2.826, 2.711544, 36.557807], [2.815307, 2.638823, 44.884985], [2.778563, -0.093676, 26.153489], [2.763405, -0.098105, 34.47508], [2.765097, -0.222616, 42.817565], [0.077451, 2.863841, 26.116079], [0.062595, 2.727895, 34.47508], [0.056389, 2.713933, 42.791674], [2.966391, 0.035007, 22.124184], [2.882694, -0.017137, 30.297155], [2.888595, -0.130806, 38.640534], [2.845951, -0.133306, 46.966628], [5.592083, 2.716455, 30.311946], [5.589405, 2.695194, 38.640534], [5.564737, 2.572122, 46.981004]]}}, "run_times": ["r²SCAN relaxation of a strained layer in the DFT code, 4 runs (20 atoms): 16 to 117 s each on 16 vCPUs (AMD EPYC, Intel Xeon).", "r²SCAN bands and permittivity of a strained layer in the DFT code, 2 runs (20 atoms): 78 to 120 s each on 16 vCPUs (Intel Xeon).", "r²SCAN, HSE06, dielectric-dependent hybrid and spin–orbit levels of a strained layer in the DFT code, 2 runs (20 atoms): 92 to 204 s each on 16 vCPUs (AMD EPYC, Intel Xeon).", "r²SCAN relaxation of the superlattice (120 atoms): 541 s on 16 vCPUs (Intel Xeon)."]}